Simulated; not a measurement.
{"formula": "Mo2TeSe3", "space_group": "Pm", "property": "orbital make-up of the electronic states", "method": {"name": "r²SCAN+rVV10, with Löwdin's projections of the states", "program": "our DFT code", "known_error": "In our tests on 61 crystals, our DFT code and VASP agreed within 0.05 eV on a centre and 1 point on a share nine times in ten, but another choice of orbitals often changes a share by 10 to 60% of itself, and typically moves a centre by 0.1 eV, or by 0.3 for an early metal's d and 0.7 for a metal's p."}, "notes": ["Our DFT code projects the states on free atoms' orbitals, made orthogonal by Löwdin's method, and our own script averages over energy, so counts and shares are approximate.", "A shell's centre is the mean energy of the middle 80% of its filled states, over all its element's atoms, and its marks are the means around their 10% and 90% points. Its count includes its share of the bonds, so a formally empty shell has one too.", "Energies are from the Fermi level, and states are counted down to −17 eV. A shell may have gaps between its marks, so its centre is a mean and needn't be a level. Weight in a distant band can pull a mark far out, and the centre too.", "Densities of states are of both spins, and are converged to about 5%, except beside narrow peaks and in dips. Those at the Fermi level are averaged over about 0.1 eV, so beside a steep edge they take in its tail.", "The rest of the states lies in shells that aren't named, such as most elements' outer s, or in no orbital, as between the atoms. Most metals' empty p shells aren't projected on, so their neighbours' counts and shares take in part of that weight.", "These states are calculated without spin–orbit coupling, which would split Se 4p and Te 5p."], "caution": "The crystal's structure or ground state is in some doubt; see the notes after the results.", "structure": {"cell": {"a": 6.098, "b": 3.322, "c": 6.684, "beta": 89.74}, "sites": [["Mo", "1a", 0, 0, 0], ["Mo", "1b", 0.3684, 0.5, 0.0253], ["Te", "1a", 0.6171, 0, 0.768], ["Se", "1a", 0.2681, 0, 0.2884], ["Se", "1b", 0.1038, 0.5, 0.7382], ["Se", "1b", 0.7592, 0.5, 0.2085]], "relaxed_in": "r²SCAN+rVV10", "starting_structure": "a calculated one from the Open Quantum Materials Database"}, "values": {"filled_shells": {"Mo 4d": {"electrons_per_atom": 5.2, "centre_eV": -2.98, "lower_mark_eV": -7.0, "upper_mark_eV": -1.0}, "Te 5s": {"electrons_per_atom": 1.8, "centre_eV": -11.42, "lower_mark_eV": -12.2, "upper_mark_eV": -7.2}, "Te 5p": {"electrons_per_atom": 4.1, "centre_eV": -3.02, "lower_mark_eV": -5.6, "upper_mark_eV": -1.0}, "Se 4p": {"electrons_per_atom": 4.2, "centre_eV": -3.48, "lower_mark_eV": -5.6, "upper_mark_eV": -1.2}}, "states_at_the_fermi_level_per_eV_per_atom": 0.12, "mean_states_per_eV_per_atom_in_ranges_from_the_fermi_level": {"−1.5 to 0 eV": 0.59, "−0.3 to 0 eV": 0.19, "0 to 0.3 eV": 0.18, "0 to 1.5 eV": 0.42}, "shares_at_the_fermi_level_percent": {"Mo 4d": 41, "Se 4p": 37, "Te 5p": 18, "the rest": 3}, "states_at_the_fermi_level_per_eV_per_atom_of_its_element": {"Mo 4d": 0.15, "Te 5s": 0.002, "Te 5p": 0.13, "Se 4p": 0.09}}, "ground_state": {"method": "r²SCAN+rVV10", "program": "our DFT code", "energy_above_hull_meV_per_atom": 73, "magnetic_order": "none"}, "notes_on_the_results": {"notes": ["Within 1.5 eV of the Fermi level the density of states, per eV and atom and averaged over about 0.1 eV, is highest (1.18) at −1.20 eV. Within 1.5 eV of the Fermi level it is lowest (0.095) at +0.05 eV.", "The remaining notes are on the crystal's structure and ground state.", "Another structure of this formula, one from the Materials Project in space group P3m1, lies 52 meV per atom below the crystal.", "The ground state's bands, in r²SCAN+rVV10, touch or overlap only slightly, and that functional can close a real gap."]}, "run_times": {"this_property": ["Our DFT code, r²SCAN+rVV10 single point with density of states (6 atoms, 396 k-points, 2,200-point k-mesh for the density of states): 86 s on 16 vCPUs (Intel Xeon)."]}}